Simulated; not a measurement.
{"formula": "C16H13NO3", "space_group": "P-1", "property": "electric field gradients and quadrupole couplings", "method": {"name": "r²SCAN+rVV10", "program": "dft", "known_error": "In our tests on 74 crystals, 83 quadrupole couplings of various elements lay typically 10% from the measured ones, and within 25% four times in five, though small ones can be far off."}, "notes": ["The gradients are for atoms at rest. Vzz is the tensor's principal value of largest size. A coupling is the size of eQVzz/h, for the isotope's tabulated quadrupole moment Q (Stone, IAEA, INDC(NDS)-0833, 2021). A site's number counts its element's sites in the structure's order.", "Our tests had no ²H, and no ¹⁴N in a molecule. Where water or a CH₃, NH₃ or NH₄ group turns, a measured coupling is an average, and can be far smaller."], "caution": "Some of these results are doubtful; see the notes after them.", "structure": {"cell": {"a": 6.941, "b": 7.533, "c": 11.549, "alpha": 82.52, "beta": 79.81, "gamma": 86.8}, "sites": [["C", "2i", 0.0095, 0.0298, 0.2319], ["C", "2i", 0.0127, 0.0748, 0.6553], ["C", "2i", 0.0562, 0.2246, 0.0103], ["C", "2i", 0.0656, 0.3259, 0.8956], ["C", "2i", 0.0922, 0.4959, 0.257], ["C", "2i", 0.1054, 0.598, 0.14], ["C", "2i", 0.13, 0.7947, 0.9122], ["C", "2i", 0.1459, 0.8387, 0.3852], ["C", "2i", 0.2025, 0.0452, 0.1621], ["C", "2i", 0.2211, 0.1446, 0.0501], ["C", "2i", 0.2627, 0.325, 0.3962], ["C", "2i", 0.2874, 0.6185, 0.0613], ["C", "2i", 0.2999, 0.7105, 0.951], ["C", "2i", 0.3353, 0.8534, 0.3155], ["C", "2i", 0.3634, 0.9556, 0.2075], ["C", "2i", 0.4727, 0.2783, 0.4077], ["H", "2i", 0.1274, 0.7581, 0.4713], ["H", "2i", 0.1592, 0.0835, 0.6038], ["H", "2i", 0.1795, 0.206, 0.3963], ["H", "2i", 0.1867, 0.4015, 0.4659], ["H", "2i", 0.2163, 0.4201, 0.7533], ["H", "2i", 0.3637, 0.1592, -0.0056], ["H", "2i", 0.4177, 0.5592, 0.0922], ["H", "2i", 0.4374, 0.7224, 0.8899], ["H", "2i", 0.4592, 0.7819, 0.347], ["H", "2i", 0.477, 0.1799, 0.4855], ["H", "2i", 0.4495, 0.6043, 0.5817], ["H", "2i", 0.4481, 0.781, 0.6691], ["H", "2i", 0.5096, 0.9682, 0.1562], ["O", "2i", 0.0635, 0.5314, 0.6736], ["O", "2i", 0.2404, 0.3429, 0.8268], ["O", "2i", 0.2645, 0.4331, 0.2826], ["N", "2i", 0.1504, 0.8904, 0.8051]], "relaxed_in": "r²SCAN+rVV10", "starting_structure": "a measured one from the Crystallography Open Database"}, "values": {"sites": {"C1": {"Vzz_1e21_V_per_m2": 2.84, "asymmetry": 0.56}, "C2": {"Vzz_1e21_V_per_m2": 2.67, "asymmetry": 0.36}, "C3": {"Vzz_1e21_V_per_m2": 2.01, "asymmetry": 0.39}, "C4": {"Vzz_1e21_V_per_m2": -3.49, "asymmetry": 0.45}, "C5": {"Vzz_1e21_V_per_m2": -3.21, "asymmetry": 0.91}, "C6": {"Vzz_1e21_V_per_m2": -0.79, "asymmetry": 0.43}, "C7": {"Vzz_1e21_V_per_m2": 2.91, "asymmetry": 0.54}, "C8": {"Vzz_1e21_V_per_m2": 3.35, "asymmetry": 0.13}, "C9": {"Vzz_1e21_V_per_m2": 2.71, "asymmetry": 0.11}, "C10": {"Vzz_1e21_V_per_m2": 3.77, "asymmetry": 0.05}, "C11": {"Vzz_1e21_V_per_m2": 5.04, "asymmetry": 0.07}, "C12": {"Vzz_1e21_V_per_m2": 3.36, "asymmetry": 0.37}, "C13": {"Vzz_1e21_V_per_m2": 2.12, "asymmetry": 0.46}, "C14": {"Vzz_1e21_V_per_m2": 2.92, "asymmetry": 0.23}, "C15": {"Vzz_1e21_V_per_m2": 3.09, "asymmetry": 0.3}, "C16": {"Vzz_1e21_V_per_m2": 0.78, "asymmetry": 0.99}, "H1": {"Vzz_1e21_V_per_m2": 2.77, "asymmetry": 0.06, "isotope": "2H", "quadrupole_coupling_size_MHz": 0.192, "highest_NQR_line_MHz": 0.147}, "H2": {"Vzz_1e21_V_per_m2": 2.91, "asymmetry": 0.06, "isotope": "2H", "quadrupole_coupling_size_MHz": 0.201, "highest_NQR_line_MHz": 0.154}, "H3": {"Vzz_1e21_V_per_m2": 2.65, "asymmetry": 0.09, "isotope": "2H", "quadrupole_coupling_size_MHz": 0.183, "highest_NQR_line_MHz": 0.141}, "H4": {"Vzz_1e21_V_per_m2": 2.62, "asymmetry": 0.08, "isotope": "2H", "quadrupole_coupling_size_MHz": 0.181, "highest_NQR_line_MHz": 0.139}, "H5": {"Vzz_1e21_V_per_m2": 2.73, "asymmetry": 0.19, "isotope": "2H", "quadrupole_coupling_size_MHz": 0.189, "highest_NQR_line_MHz": 0.15}, "H6": {"Vzz_1e21_V_per_m2": 2.83, "asymmetry": 0.03, "isotope": "2H", "quadrupole_coupling_size_MHz": 0.195, "highest_NQR_line_MHz": 0.148}, "H7": {"Vzz_1e21_V_per_m2": 2.83, "asymmetry": 0.05, "isotope": "2H", "quadrupole_coupling_size_MHz": 0.196, "highest_NQR_line_MHz": 0.149}, "H8": {"Vzz_1e21_V_per_m2": 2.89, "asymmetry": 0.07, "isotope": "2H", "quadrupole_coupling_size_MHz": 0.2, "highest_NQR_line_MHz": 0.153}, "H9": {"Vzz_1e21_V_per_m2": 2.93, "asymmetry": 0.05, "isotope": "2H", "quadrupole_coupling_size_MHz": 0.203, "highest_NQR_line_MHz": 0.155}, "H10": {"Vzz_1e21_V_per_m2": 2.83, "asymmetry": 0.03, "isotope": "2H", "quadrupole_coupling_size_MHz": 0.196, "highest_NQR_line_MHz": 0.148}, "H11": {"Vzz_1e21_V_per_m2": 2.81, "asymmetry": 0.02, "isotope": "2H", "quadrupole_coupling_size_MHz": 0.194, "highest_NQR_line_MHz": 0.147}, "H12": {"Vzz_1e21_V_per_m2": 2.68, "asymmetry": 0.02, "isotope": "2H", "quadrupole_coupling_size_MHz": 0.185, "highest_NQR_line_MHz": 0.14}, "H13": {"Vzz_1e21_V_per_m2": 2.87, "asymmetry": 0.05, "isotope": "2H", "quadrupole_coupling_size_MHz": 0.198, "highest_NQR_line_MHz": 0.151}, "O1": {"Vzz_1e21_V_per_m2": -12.7, "asymmetry": 0.38, "isotope": "17O", "quadrupole_coupling_size_MHz": 7.89, "highest_NQR_line_MHz": 2.3}, "O2": {"Vzz_1e21_V_per_m2": 13.5, "asymmetry": 0.48, "isotope": "17O", "quadrupole_coupling_size_MHz": 8.35, "highest_NQR_line_MHz": 2.4}, "O3": {"Vzz_1e21_V_per_m2": 15.3, "asymmetry": 0.36, "isotope": "17O", "quadrupole_coupling_size_MHz": 9.48, "highest_NQR_line_MHz": 2.77}, "N": {"Vzz_1e21_V_per_m2": -9.07, "asymmetry": 0.17, "Vzz_axis": "at 59° to its shortest bond (to C)", "isotope": "14N", "quadrupole_coupling_size_MHz": 4.48, "highest_NQR_line_MHz": 3.55}}}, "ground_state": {"method": "r²SCAN+rVV10", "program": "dft", "energy_above_hull_meV_per_atom": 181, "magnetic_order": "none"}, "notes_on_the_results": {"notes": ["By Löwdin's projections, N's p orbital along the axis of Vzz holds 1.61 electrons, and the two across it 1.15 each on average. These counts move charge from anions to cations, so they compare only between sites with like neighbours, and to about 0.03 electron. In our tests such counts followed large changes of a gradient, but not always those of about 10%.", "Where the asymmetry is near 1, Vzz's sign and axis say little.", "The remaining notes are on the crystal's structure and ground state.", "Its volume ends 8% smaller than in the measured structure from which it began. The calculation leaves out thermal and zero-point expansion.", "In our tests on crystals of molecules, so narrow a gap in r²SCAN+rVV10 was typically 25 to 40% narrower than HSE06's, which may itself be too narrow."]}, "run_times": {"this_property": ["r²SCAN+rVV10 single point with electric field gradients (66 atoms, 80 k-points): 33 s on 16 vCPUs (AMD EPYC).", "r²SCAN+rVV10 single point (66 atoms, 80 k-points): 47 s on 16 vCPUs (AMD EPYC).", "Together these used 21 vCPU-minutes."]}}